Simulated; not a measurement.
{"formula": "K2NpSnSe4", "space_group": "P2/m", "property": "effective masses", "method": {"name": "r²SCAN+rVV10 without spin–orbit coupling or phonons, as the bare bands' conductivity masses, averaged over each edge's carriers at 300 K", "program": "The DFT code and BoltzTraP2 26.3.1", "known_error": "We have no test on magnets or on bands as narrow as its electrons', whose masses depend strongly on the functional, and whose real carriers often hop as small polarons."}, "notes": ["A carrier's mass is the harmonic mean over directions.", "The distance to the next band is the least at one k-point, among the states within 0.1 eV of the edge.", "The moments are held in their order, which a real crystal may have lost at 300 K. Another order, even of nearly the same energy, can halve or double a heavy mass.", "Values are capped at 50 mₑ. A heavier mass is only rough, and the interpolation's noise can make it far too light.", "In reality an actinide's 5f bands are much changed by spin–orbit coupling and by correlation, which are left out, so the figures for any edge that is made of them are only a rough guide.", "The remaining notes are on the crystal's structure and ground state.", "A partly filled 5f shell has several states in r²SCAN, and a calculation can end in one that is up to 0.1 eV per atom above the lowest, with another gap and another ranking of the magnetic orders.", "The ground state's moments on neptunium are the spins alone, without the orbital moments that spin–orbit coupling brings. The real moments on neptunium, and their order, may be quite different, or they may vanish.", "r²SCAN puts the filled 5f levels of neptunium too high and the empty ones too low, so the real gap may be much wider than r²SCAN's.", "r²SCAN+rVV10 can choose the wrong magnetic order, or give one to a crystal that really has none."], "caution": "Some of these results are doubtful; see the notes after them.", "values": {"electron_mass_mₑ": 6.6, "electron_masses_by_direction_mₑ": {"along b": 3.5, "along a": 6.3, "normal to the ab plane": "over 50"}, "electron_density_of_states_mass_mₑ": 11, "effective_density_of_conduction_states_at_300_K_per_cm3": 9.6e+20, "distance_to_the_next_conduction_band_of_its_spin_eV": 0.0, "hole_mass_mₑ": 0.82, "hole_masses_by_direction_mₑ": {"at 8° from a": 0.37, "along b": 1.5, "at 8° from the normal to the ab plane": 3.3}, "hole_density_of_states_mass_mₑ": 1.1, "effective_density_of_valence_states_at_300_K_per_cm3": 3e+19, "distance_to_the_next_valence_band_of_its_spin_eV": 0.5}, "structure": {"cell": {"a": 7.511, "b": 4.262, "c": 7.798, "beta": 107.71}, "sites": [["K", "1a", 0, 0, 0], ["K", "1e", 0.5, 0.5, 0], ["Np", "1f", 0, 0.5, 0.5], ["Sn", "1g", 0.5, 0, 0.5], ["Se", "2m", 0.2249, 0, 0.7065], ["Se", "2n", 0.2458, 0.5, 0.2926]], "relaxed_in": "r²SCAN+rVV10", "starting_structure": "a calculated one from the Alexandria database"}, "ground_state": {"method": "r²SCAN+rVV10", "program": "dft", "energy_above_hull_meV_per_atom": 13, "magnetic_order": "antiferromagnetic"}, "notes_on_the_results": {"notes": ["Electrons: 3.47 mₑ along b, 6.27 along a and 110 normal to the ab plane, with a harmonic mean of 6.56. Their density-of-states mass, with all bands and valleys, is 11.4 mₑ. At the edge's own wavevector, the next band of its spin lies 0.15 eV higher. Among the states within 0.1 eV of the edge, that vertical distance falls to zero.", "The gap of these bands, 0.42 eV, is well under HSE06's, 0.99, so their edges may be other states than the real ones, or have other shapes.", "The magnetic cell is twice as large as the crystal's primitive cell. That folds the bands, so the next band can be the same one, brought from another wavevector."]}, "run_times": {"this_property": ["r²SCAN+rVV10 single point with band energies, 7 runs (16 atoms, 80 k-points, spin-polarised): from 1.9 min (bands at 41 k-points) to 7.0 min (bands at 320 k-points) on 16 vCPUs, summing to 25 min.", "BoltzTraP2, band interpolation and Boltzmann transport (16 atoms, 10 bands, 573 irreducible k-points): 19 s on 4 vCPUs (AMD EPYC).", "Together these used 6.7 vCPU-hours."]}}